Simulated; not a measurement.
{"formula": "BiCdSe2Br", "space_group": "Pnma", "property": "orbital make-up of the electronic states", "method": {"name": "r²SCAN+rVV10, with Löwdin's projections of the states", "program": "our DFT code", "known_error": "In our tests on 61 crystals, our DFT code and VASP agreed within 0.05 eV on a centre and 1 point on a share nine times in ten, but another choice of orbitals often changes a share by 10 to 60% of itself, and typically moves a centre by 0.1 eV, or by 0.3 for an early metal's d and 0.7 for a metal's p."}, "notes": ["Our DFT code projects the states on free atoms' orbitals, made orthogonal by Löwdin's method, and our own script averages over energy, so counts and shares are approximate.", "A shell's centre is the mean energy of the middle 80% of its filled states, over all its element's atoms, and its marks are the means around their 10% and 90% points. Its count includes its share of the bonds, so a formally empty shell has one too.", "In our tests against measurement (in arXiv:1505.05245 and arXiv:2007.11150), r²SCAN put the d states of Zn and Cd 1.6 to 3.2 eV too high.", "Energies are from the valence-band top, and states are counted down to −17 eV. A shell may have gaps between its marks, so its centre is a mean and needn't be a level. Weight in a distant band can pull a mark far out, and the centre too.", "The shares of the highest filled and the lowest empty state are means over any states that are degenerate with them. Those within 0.3 eV can differ, since a flatter band nearby can outweigh that state.", "The rest of the states lies in shells that aren't named, such as most elements' outer s, or in no orbital, as between the atoms. Most metals' empty p shells aren't projected on, so their neighbours' counts and shares take in part of that weight.", "These states are calculated without spin–orbit coupling, which would split Bi 6p, Br 4p and Se 4p.", "The remaining notes are on the crystal's structure and ground state.", "Without spin–orbit coupling, the gap in r²SCAN+rVV10 of a compound of Pb, Bi or Po can be far wider than the real one, as it is in PbTe and Bi₂Te₃.", "With spin–orbit coupling a gap in r²SCAN+rVV10 is usually too narrow, so it needn't be nearer the real one than the gap without."], "caution": "The crystal's structure or ground state is in some doubt; see the notes after the results.", "values": {"filled_shells": {"Bi 6s": {"electrons_per_atom": 1.9, "centre_eV": -10.04, "lower_mark_eV": -13.3, "upper_mark_eV": -4.3}, "Bi 6p": {"electrons_per_atom": 2.3, "centre_eV": null, "lower_mark_eV": null, "upper_mark_eV": -1.3}, "Cd 4d": {"electrons_per_atom": 10.0, "centre_eV": -7.86, "lower_mark_eV": -8.0, "upper_mark_eV": -7.7}, "Se 4p": {"electrons_per_atom": 4.7, "centre_eV": -1.98, "lower_mark_eV": -4.8, "upper_mark_eV": -0.4}, "Br 4p": {"electrons_per_atom": 5.6, "centre_eV": -2.17, "lower_mark_eV": -4.0, "upper_mark_eV": -0.9}}, "shares_within_0.3_eV_of_the_valence_band_top_percent": {"Se 4p": 80, "Br 4p": 10, "Bi 6s": 4, "Cd 4d": 2, "Bi 6p": 2, "the rest": 2}, "shares_within_0.3_eV_of_the_conduction_band_bottom_percent": {"Bi 6p": 55, "Se 4p": 14, "Br 4p": 4, "Bi 6s": 1, "the rest": 26}, "shares_of_the_highest_filled_state_percent": {"Se 4p": 75, "Br 4p": 13, "Cd 4d": 4, "Bi 6p": 3, "Bi 6s": 2, "the rest": 3}, "shares_of_the_lowest_empty_state_percent": {"Bi 6p": 62, "Se 4p": 8, "Br 4p": 3, "Bi 6s": 1, "the rest": 26}}, "structure": {"cell": {"a": 10.003, "b": 4.123, "c": 13.123}, "sites": [["Bi", "4c", 0.1926, 0.25, 0.0279], ["Cd", "4c", 0.4945, 0.25, 0.7634], ["Se", "4c", 0.2511, 0.25, 0.6703], ["Se", "4c", 0.4446, 0.25, 0.3862], ["Br", "4c", 0.0743, 0.25, 0.3961]], "relaxed_in": "r²SCAN+rVV10", "starting_structure": "a measured one from the Crystallography Open Database"}, "ground_state": {"method": "r²SCAN+rVV10", "program": "our DFT code", "energy_above_hull_meV_per_atom": 0, "magnetic_order": "none"}, "notes_on_the_results": {"notes": ["Part of Bi 6p lies far down, among the s bands, which pull its lower mark down to −10.6 eV, and can pull its centre too, which comes out at −3.43 eV, so neither is given as a value.", "The remaining notes are on the crystal's structure and ground state.", "The ground state's band edges weren't searched for again with spin–orbit coupling, so its gap with that may be too wide."]}, "run_times": {"this_property": ["Our DFT code, r²SCAN+rVV10 single point with density of states (20 atoms, 54 k-points, 420-point k-mesh for the density of states): 79 s on 16 vCPUs (AMD EPYC)."]}}